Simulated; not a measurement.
{"material": "amorphous Ge₃₇Te₅₀Se₁₃", "nominal_atomic_percent": {"Ge": 37.0, "Se": 13.0, "Te": 50.0}, "how_its_cells_were_made": "A learned potential (a NEP) cooled 6 melts of about 100 atoms (starting temperature 1200 K) at 0.7 K/ps, under 0.3 GPa, and another, PET-MAD, annealed them. VASP, in r²SCAN+rVV10 without spin, then relaxed each glass's atoms and volume at 0 K. The melts were cooled under a load, which was chosen to bring six trial glasses near their measured densities. So fast a quench leaves more disorder than a real glass has, and the composition may really crystallise or unmix.", "cell": "Number 6 of 6. One cell's values scatter about the glass's.", "atoms_in_the_cell": {"Ge": 37, "Se": 13, "Te": 50}, "structure": {"method": "A learned potential's quench, last relaxed in r²SCAN+rVV10 by our DFT code.", "cubic_cell_side_angstrom": 14.732, "positions_angstrom": {"Ge": [[1.26, 10.94, 12.11], [9.58, 8.44, 0.96], [3.3, 3.2, 3.88], [2.97, 0.63, 13.25], [11.99, 2.04, 12.73], [11.09, 11.33, 8.3], [10.36, 5.07, 11.14], [5.15, 6.99, 8.18], [10.74, 2.58, 5.15], [12.82, 14.39, 5.91], [2.63, 7.43, 5.1], [11.49, 7.81, 9.02], [9.09, 4.55, 14.56], [4.5, 9.95, 13.6], [5.41, 1.68, 11.03], [9.19, 1.21, 1.46], [9.29, 0.18, 7.56], [7.76, 12.31, 9.33], [0.4, 11.72, 6.44], [11.53, 5.74, 2.96], [3.69, 3.42, 8.76], [14.65, 8.59, 11.39], [1.78, 0.76, 7.09], [6.13, 8.5, 4.9], [0.65, 0.55, 2.48], [8.38, 12.05, 13.84], [5.14, 13.28, 11.67], [12.76, 5.6, 11.6], [2.68, 6.78, 14.47], [4.96, 3.87, 0.44], [11.29, 12.33, 1.54], [6.23, 5.15, 12.27], [0.72, 12.7, 2.73], [0.53, 5.47, 2.89], [7.88, 11.89, 6.09], [14.19, 13.56, 13.81], [3.94, 8.95, 11.33]], "Se": [[14.51, 12.82, 11.59], [6.56, 0.23, 12.61], [6.41, 11.39, 11.05], [2.95, 9.14, 0.43], [11.37, 8.71, 6.84], [0.75, 0.82, 14.31], [3.12, 5.8, 8.31], [4.15, 14.61, 9.96], [9.87, 6.04, 9.02], [5.2, 6.3, 14.38], [13.32, 4.58, 1.84], [11.26, 3.66, 14.44], [7.23, 3.19, 14.0]], "Te": [[14.71, 11.47, 0.53], [2.76, 12.71, 5.85], [13.57, 11.75, 4.33], [11.71, 14.23, 14.28], [11.65, 5.01, 5.45], [4.08, 2.13, 6.38], [0.11, 1.39, 5.05], [6.64, 3.29, 9.42], [6.9, 9.83, 14.56], [6.68, 5.4, 6.84], [9.59, 9.63, 3.42], [2.76, 10.74, 9.82], [7.05, 1.49, 3.3], [8.87, 6.52, 12.82], [4.73, 0.58, 0.68], [0.01, 1.72, 10.63], [4.65, 7.11, 3.24], [10.1, 13.15, 5.58], [4.74, 9.27, 6.97], [3.32, 0.5, 3.05], [6.12, 7.75, 10.51], [2.86, 11.3, 3.46], [9.99, 13.46, 10.0], [13.81, 6.61, 9.39], [3.67, 3.16, 12.32], [5.79, 4.21, 3.2], [11.65, 1.7, 7.47], [11.43, 1.28, 3.03], [2.16, 4.07, 1.41], [8.48, 10.14, 8.03], [8.18, 2.37, 5.68], [11.25, 9.77, 10.64], [2.23, 7.03, 11.73], [3.41, 12.36, 13.44], [8.32, 7.27, 5.52], [6.31, 13.48, 7.5], [0.68, 9.24, 7.36], [6.83, 10.84, 3.87], [9.02, 5.27, 2.34], [13.3, 7.35, 13.41], [13.95, 13.31, 8.13], [8.68, 13.21, 1.69], [14.52, 3.85, 12.39], [9.98, 2.53, 10.98], [13.63, 8.19, 5.53], [11.97, 8.27, 2.36], [10.66, 10.56, 14.28], [1.46, 4.88, 5.26], [0.85, 8.03, 3.03], [0.77, 3.07, 8.37]]}}, "density": {"method": "The volume that VASP's r²SCAN+rVV10 gave after the learned potential's quench.", "known_error": "It was about 4% under the measured density in 32 chalcogenide glasses and films.", "g_per_cm3": 5.24}, "thermal_conductivity": {"method": "Calculated by the harmonic theory of Allen and Feldman, in r²SCAN+rVV10 without spin, by our plane-wave PAW DFT code. That relaxed the cell's atoms again at its volume, to 0.003 eV/Å, and found its force constants by perturbation theory, at 300 eV and Γ. They were interpolated to 4×4×4 wavevectors. The long-ranged forces of the Born charges are left out in this cell, where the filled and empty levels at that k-point, which may be a defect's, lie within 0.5 eV, and the levels there are smeared by 0.05 eV. A mode's diffusivity sums its couplings to the others by the heat flux, and we gave that sum's delta function a Gaussian's standard deviation of 0.31 meV, which is four spacings of the lower half of the modes. The modes have Bose–Einstein statistics, and the structure is frozen at every temperature. Anharmonicity, the long free paths of sound waves, any electrons' heat and a film's interfaces are left out.", "known_error": "It usually reads low, and it failed its check on changes. For about 35 chalcogenide glasses and films at room temperature, it gave a median of about 0.75 of the measured value, and 0.6 to 1.15 for eight in ten. Most bulk selenides read about 0.7, as did Ge₂Sb₂Te₅, the best-measured film, while one laboratory's films and two Te-rich glasses mostly read high. It followed the changes among bulk Ge–Ga–Se glasses, but among like tellurides it did worse than assuming none. Other temperatures are unchecked, and many such glasses soften or crystallise below 600 K.", "at_300_k_w_per_m_k": 0.139, "along_x_y_and_z_at_300_k_w_per_m_k": [0.146, 0.141, 0.13], "by_temperature_w_per_m_k": {"100 K": 0.13, "150 K": 0.135, "200 K": 0.137, "250 K": 0.138, "300 K": 0.139, "400 K": 0.14, "500 K": 0.14, "600 K": 0.14}}, "run_times": ["r²SCAN+rVV10 relaxation, perturbation theory and Allen–Feldman sums in our DFT code (100 atoms): 1,117 s on 16 vCPUs (AMD EPYC)."]}